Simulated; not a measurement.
{"step": "cyclo[C(CH2CH3)CH2CH2CH2CH2]* → cyclo[C(CH2CH3)CH2CH2CH2CH]* + H*", "face": "IrAl(110)", "about": "Part of a network of reactions for the thermal atomic layer deposition of IrAl on itself. The slab was cut from the crystal at rev-vdW-DF2's lattice (a = 3.006 Å), and is 6.5 Å thick, with its lowest 50% of atoms held and Al and Ir outermost. In rev-vdW-DF2 it had the lowest surface energy, by only 1 to 3%, of 8 endings of 5 low-index faces that aren't polar, each in its smallest cell, at chemical potentials midway between those of the film's equilibria with its two neighbouring solids. In rev-vdW-DF2's tests of this slab with Cl, CO and an adatom, a finer k-mesh than the energies' moved an energy of adsorption by up to 0.04 eV (2.2%), a wider cell (where the site was the same) by 0.02 eV (1.0%), and more held layers by 0.08 eV (4.1%), where the percentages are of those energies' mean size.", "method": "Plane-wave PAW DFT in our DFT code. rev-vdW-DF2 made the structures and vibrations, from starts that learned potentials proposed, and r²SCAN+rVV10, optB88-vdW and RPBE are single points on those structures. optB88-vdW is close kin to rev-vdW-DF2, so their agreement shows little, and RPBE has no dispersion, so it binds large fragments too weakly. A star marks what is adsorbed. Each fragment is alone in its cell on a clean face, where a film that grows is crowded and rough. Energies are electronic, with no zero-point energy unless they say so. The slab is Al32Ir32, with its lowest 32 atoms held, in a cell of 1.02 nm² by 25 Å, with a dipole correction. Its k-mesh is 2×2 shifted for structures and 3×3 for energies, which are extrapolated from a Gaussian smearing of 0.2 eV. Each energy had a search for lower electronic states. rev-vdW-DF2's also tested for a magnet, and the other methods have spin only where it found one. Wavenumbers are with the slab held still, so by the reduced mass the stretch of a bond to one of its atoms is too low, by up to about half where that atom is much the lighter. Reactants and products are each at their lowest found, and apart, from runs that aren't among those timed here. Atoms count as bonded within 1.22 times the sum of their covalent radii plus 0.1 Å, and hollows of different stacking aren't told apart.", "search": "The learned potential PET-MAD began 18 scans and 40 guesses with the bonds half made, and refined the lowest, which it also tried at 24 other places. Another learned potential climbed from 32 copies of the lowest tops. DFT tried 3 of the lowest paths, and a lower one may exist. Moves between sites and conformers are taken to be faster than the step. One calculator jumped between all these structures, which is the likely cause of any warning on its trajectory's energy.", "known_errors": ["Against 15 barriers of small molecules on Ru, Rh, Ir and NiAl, derived from measurements (three are those of functionals that match molecular beams, one of them RPBE), the mean absolute error was 0.41 eV (46% of the mean size) in rev-vdW-DF2, 0.50 (55%) in r²SCAN+rVV10, 0.35 (39%) in optB88-vdW and 0.16 (18%) in RPBE. On average rev-vdW-DF2 put the 7 from the gas 0.56 eV (77%) too low, the 5 splittings on the surface 0.29 eV (31%) too low and the 3 recombinations 0.28 eV (22%) too high. In rev-vdW-DF2, 29 differences between them of over 0.2 eV (0.87 on average) were 58% off, and 86% had the right sign. So rev-vdW-DF2 missed our pass mark (0.2 eV and 25%, with differences under 50% off and 85% right in sign). RPBE met it. Trends between faces are barely tested. No measured case had a halogen, a precursor or a large ligand, or was on Mo or a silicide.", "A random 162 steps were searched again on PET-MAD alone, about three times as hard and from another seed. In rev-vdW-DF2 its top was over 0.1 eV lower (about 14% of a typical barrier) in 24, and that much higher in 11. Only 10 of the lower ones were converged saddles that lead to the products, and those were at most 0.5 eV lower.", "As a test of the program alone, VASP made r²SCAN+rVV10 single points on the same structures for 1099 steps of smaller fragments without spin. Its barriers differed from our DFT code's by a mean 0.004 eV (0.6% of their mean size), and by at most 0.03."], "outcome": "The top is a saddle that was converged on DFT's forces, with a negative curvature along its mode. DFT relaxations from its two sides gave the structures before and after it. Those could stop at 0.05 eV/Å, so either may be a shelf and no true minimum.", "top_above_the_reactants_eV": {"rev-vdW-DF2": 0.49, "r²SCAN+rVV10": 0.46, "optB88-vdW": 0.59, "RPBE": 0.56, "range": "0.13 eV, 25% of their mean size (0.13 eV without RPBE)"}, "reaction_energy_eV": {"rev-vdW-DF2": -0.79, "r²SCAN+rVV10": -0.93, "optB88-vdW": -0.69, "RPBE": -0.69, "range": "0.24 eV, 31% of their mean size (0.24 eV without RPBE)", "signs": "agree"}, "rates": {"about": "By transition-state theory, at kT/h over the highest in free energy of the top and the two sides, with no tunnelling, diffusion or count of equivalent paths. Where two fragments meet, a constant is per site, and is to be multiplied by both coverages. The adsorbate's atoms vibrate harmonically on a rigid slab, with imaginary modes and those under 50 cm⁻¹ raised to that, which understates the entropy of what is loosely bound.", "°C": [200, 300, 400], "forward": {"rev-vdW-DF2_zero_point_change_to_the_top_eV": -0.11, "rev-vdW-DF2_prefactor_over_the_top_at_300_°C_per_s": "6.5e+12", "log10_rate_constant_per_s": {"rev-vdW-DF2": [8.7, 9.5, 10.0], "r²SCAN+rVV10": [9.0, 9.7, 10.2], "optB88-vdW": [7.6, 8.6, 9.3], "RPBE": [7.9, 8.8, 9.5], "range": [1.4, 1.1, 0.9], "range_without_RPBE": [1.4, 1.1, 0.9]}}, "backward": {"rev-vdW-DF2_zero_point_change_to_the_top_eV": 0.02, "rev-vdW-DF2_prefactor_over_the_top_at_300_°C_per_s": "2.5e+12", "log10_rate_constant_per_s": {"rev-vdW-DF2": [-1.4, 1.0, 2.7], "r²SCAN+rVV10": [-2.6, 0.0, 1.9], "optB88-vdW": [-1.4, 1.0, 2.7], "RPBE": [-1.1, 1.3, 2.9], "range": [1.5, 1.3, 1.0], "range_without_RPBE": [1.2, 1.0, 0.8]}}}, "in_rev-vdW-DF2": {"apart": {"cyclo[C(CH2CH3)CH2CH2CH2CH2]*": "C to 1 Ir", "cyclo[C(CH2CH3)CH2CH2CH2CH]*": "C to 1 Ir (×2)", "H*": "H to 1 Ir"}, "along_the_path": {"before": {"eV_against_the_top_on_the_structures_mesh": -0.53, "parting_C18–H19_Å": 1.11, "bonded": "C to 1 Ir"}, "top": {"eV_against_the_top_on_the_structures_mesh": 0.0, "parting_C18–H19_Å": 1.56, "bonded": "C to 1 Ir (×2); H to 1 Ir"}, "after": {"eV_against_the_top_on_the_structures_mesh": -0.49, "parting_C18–H19_Å": 2.37, "bonded": "C to 1 Ir; C to 1 Al and 1 Ir; H to 1 Ir"}}, "at_the_top": {"bonds_to_the_slab_Å": {"C8–Ir(s)": [2.21], "C18–Ir(s)": [2.39], "H19–Ir(s)": [1.63]}, "own_bonds_Å": {"C1–C5": 1.53, "C5–C8": 1.56, "C8–C9": 1.55, "C9–C12": 1.54, "C12–C15": 1.55, "C8–C18": 1.53, "C15–C18": 1.56}, "bader_charge_e": -0.23, "bader_charges_e": {"C1": 0.01, "C5": 0.04, "C8": -0.09, "C9": 0.03, "C12": 0.03, "C15": 0.03, "C18": -0.1}, "work_function_eV": {"clean": 5.22, "with_it": 4.36}, "d_band_centre_of_the_bonded_atoms_when_clean_eV": -1.69, "largest_move_of_a_slab_atom_Å": 0.19, "wavenumbers_cm-1": "772i 44 66 92 116 147 189 201 243 265 308 333 449 481 533 606 690 748 783 792 847 872 887 906 983 995 1005 1044 1049 1061 1114 1146 1163 1196 1215 1256 1268 1276 1286 1304 1351 1406 1420 1434 1439 1443 1455 2099 2819 2872 2882 2918 2943 2954 2962 2972 2981 2992 3003 3004", "structure_Å": "C1 0.00 0.00 3.27; H2 0.52 0.35 2.36; H3 -0.38 0.89 3.80; H4 0.75 -0.47 3.92; C5 -1.15 -0.95 2.94; H6 -1.98 -0.40 2.47; H7 -1.56 -1.32 3.90; C8 -0.81 -2.19 2.07; C9 0.29 -3.02 2.77; H10 1.17 -2.42 3.06; H11 0.70 -3.81 2.10; C12 -0.42 -3.73 3.94; H13 -0.43 -3.09 4.83; H14 0.10 -4.66 4.21; C15 -1.86 -3.99 3.43; H16 -2.61 -3.64 4.16; H17 -2.06 -5.06 3.27; C18 -2.00 -3.15 2.13; H19 -1.56 -4.44 1.38; H20 -2.97 -2.63 2.13; Ir(s) -0.48 -1.69 -0.06; Ir(s) -2.16 -4.05 -0.08"}}, "run_times": ["a search for a fragment's poses with the learned potential PET-MAD (84 atoms): 521 s on 16 vCPUs (AMD EPYC).", "a search for a step's saddles with the learned potential PET-MAD (84 atoms): 1,254 s on 16 vCPUs (AMD EPYC).", "rev-vdW-DF2 search for a saddle and its ends in our DFT code, with the learned potential PET-MAD choosing the steps (84 atoms): 665 s on 16 vCPUs (AMD EPYC).", "rev-vdW-DF2 relaxation of a slab in our DFT code (64 atoms): 18 s on 16 vCPUs (AMD EPYC).", "rev-vdW-DF2 single point on a slab in our DFT code, with a search for lower electronic states, 3 runs (64 to 84 atoms): 13 to 280 s each on 16 vCPUs (AMD EPYC).", "r²SCAN+rVV10 single point on a slab in our DFT code, with a search for lower electronic states, 2 runs (64 to 84 atoms): 79 to 223 s each on 16 vCPUs (AMD EPYC, Intel Xeon).", "optB88-vdW single point on a slab in our DFT code, with a search for lower electronic states, 2 runs (64 to 84 atoms): 30 to 52 s each on 16 vCPUs (AMD EPYC, Intel Xeon).", "RPBE single point on a slab in our DFT code, with a search for lower electronic states, 2 runs (64 to 84 atoms): 19 to 29 s each on 16 vCPUs (AMD EPYC).", "searches for saddles and their ends with a learned potential, and not DFT (84 atoms): 28 s on one shared H100.", "rev-vdW-DF2 force constants of an adsorbate by finite differences in our DFT code, 4 runs (84 atoms): 323 to 1,188 s each on 16 vCPUs (AMD EPYC, Intel Xeon)."]}